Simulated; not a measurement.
{"formula": "Na5RhO4", "space_group": "C2/m", "property": "refractive index and optical absorption", "method": {"name": "r²SCAN by independent particles, moved to HSE06's gap, without excitons, local fields, phonons or spin–orbit coupling", "program": "dft", "known_error": "We have no test on magnets, and in our tests on 54 other crystals with direct gaps over 1.2 eV, it missed the refractive index measured below the gap by 3% on average."}, "notes": ["The onsets share the error of HSE06's gap. In our one test on a magnet of a 4d or 5d metal HSE06's gap was about 2 eV wider than the measured one, and in 44 magnetic insulators of 3d metals it missed by 0.7 eV on average.", "The remaining notes are on the crystal's structure and ground state.", "r²SCAN can choose the wrong magnetic order, or give one to a crystal that really has none."], "caution": "Some of these results are doubtful; see the notes after them.", "values": {"refractive_index_at_long_wavelengths": 1.91, "electronic_permittivity": 3.64, "refractive_index_at_589_nm": 2.12, "refractive_index_at_589_nm_by_polarisation": {"at 32° from c": 1.81, "at 52° from a": 2.12, "at 14° from b": 2.39}, "birefringence_at_long_wavelengths": 0.277, "birefringence_at_589_nm": 0.584, "abbe_number": null, "onset_of_direct_absorption_at_1_per_μm_eV": 1.99, "onset_above_band_gap_eV": 0.15, "onset_of_direct_absorption_at_10_per_μm_eV": 3.01, "direct_absorption_at_589_nm_per_μm": 1.7, "efficiency_of_an_ideal_solar_cell_0.5_μm_thick_by_direct_absorption_percent": 14.1}, "structure": {"cell": {"a": 5.465, "b": 10.009, "c": 5.497, "beta": 109.15}, "sites": [["Na", "2a", 0, 0, 0], ["Na", "4g", 0, 0.3008, 0], ["Na", "4h", 0, 0.1852, 0.5], ["Rh", "2d", 0, 0.5, 0.5], ["O", "8j", 0.2188, 0.3622, 0.729]], "relaxed_in": "r²SCAN", "starting_structure": "a calculated one, made by putting other elements into a structure from the Materials Project or the Crystallography Open Database and relaxing it with the learned potential PET-OMat"}, "ground_state": {"method": "r²SCAN", "program": "dft", "energy_above_hull_meV_per_atom": 27, "magnetic_order": "antiferromagnetic"}, "notes_on_the_results": {"notes": ["Every transition is moved up by 1.37 eV, which makes the least direct gap 1.84 eV, as in HSE06. That is also its band gap.", "The transition across r²SCAN's least direct gap is forbidden or nearly so: its Kane energy 2|p|²/m is under 0.01 eV. No transition at that point up to 3.0 eV higher has a mean Kane energy of 1 eV.", "Some polarisation reaches 1 per μm at 1.87 eV, but from 2.27 to 2.58 eV none does, and only at 3.04 eV do they all. The first polarisation lies at 37° from b and the last at 37° from a, 87° apart. In between, the strongest absorption falls back to 0.00 per μm, at 2.35 eV.", "Up to 9 eV, the mean ε₂, smoothed by 0.1 eV, has 5 peaks, of which the lowest in energy and the most prominent are 0.38 at 2.2 eV, 5.4 at 3.9 eV, 4.4 at 6.4 eV and 3.8 at 7.7 eV.", "Light of 589 nm lies above the direct gap, so the index there is the real part of a complex one, which we haven't tested and which can change fast with the wavelength. The mean index rises by 0.0570 from 656 to 486 nm, for an Abbe number of 19.6, which doesn't count, since the crystal absorbs at or near those wavelengths.", "Sunlight (AM1.5G) offers 18.7 mA/cm² above the band gap of 1.84 eV, of which a film 500 nm thick on a mirror, with no reflection at its front, absorbs 10.1. With only the radiative loss of a perfect absorber with that gap, a film's efficiency would be 14.1%. That is as uncertain as the absorption near the edge.", "The shift exceeds the gap that it corrects, so the strength of the absorption near the edge is uncertain. Where that absorption is strong, the index is uncertain too, even at long wavelengths. In a magnet one shift for all transitions is crude, and those within an ion's own shell, which colour many such crystals, are missing.", "A weaker band lies below the main absorption, and the onset at 1 per μm may be either's.", "HSE06 can hold up moments and open a false gap in a compound of a 4d or 5d metal that is really a metal, as many ruthenates and molybdates are.", "The remaining notes are on the crystal's structure and ground state.", "Without a U, the gap in r²SCAN of a compound with moments on an open d shell can be several times too narrow.", "The ground state leaves out spin–orbit coupling, which is strong on Rh, and can change or remove the moments, and with them the order and any gap."]}, "run_times": {"this_property": ["HSE06 single point with band energies (20 atoms, 32 k-points, bands at 5 k-points, spin-polarised): 52 s on 16 vCPUs (AMD EPYC).", "r²SCAN single point with independent-particle optics (20 atoms, 144 k-points, 157 bands, k·p interpolation between the k-points, spin-polarised): 45 s on 16 vCPUs (AMD EPYC).", "r²SCAN single point with independent-particle optics (20 atoms, 144 k-points, 1 k-point for the optics, 34 empty bands, spin-polarised): 77 s on 16 vCPUs (Intel Xeon).", "Together these used 46 vCPU-minutes."]}}